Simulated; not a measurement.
{"formula": "Na2ZnGe2Se6", "space_group": "I4/mcm", "property": "relaxed structure and ground state", "method": {"name": "RPBE", "program": "dft", "in_general": "The crystal is relaxed with density functional theory in a plane-wave PAW code, using RPBE, a GGA functional, with spin. DFT starts from a learned potential's guess (PET-MAD or PET-OMat) where that lies near the starting structure, and from the starting structure too where the guess goes far. A few collinear magnetic orders are tried wherever a moment survives, and the relaxation keeps the starting symmetry unless such an order lowers it. All this is at 0 K, for perfectly ordered crystals, without zero-point energy, spin–orbit coupling, a Hubbard U or long-range dispersion forces."}, "structure": {"cell": {"a": 8.236, "c": 19.384}, "sites": [["Na", "8f", 0, 0, 0.1277], ["Zn", "4b", 0, 0.5, 0.25], ["Ge", "8g", 0, 0.5, 0.084], ["Se", "8h", 0.156, 0.656, 0], ["Se", "16l", 0.1602, 0.6602, 0.3394]], "relaxed_in": "RPBE", "starting_structure": "a measured one from the Crystallography Open Database", "before_relaxation": {"space_group": "I4/mcm", "cell": {"a": 7.757, "c": 18.734}, "sites": [["Na", "8f", 0, 0, 0.1171], ["Zn", "4b", 0, 0.5, 0.25], ["Ge", "8g", 0, 0.5, 0.0853], ["Se", "8h", 0.1623, 0.6623, 0], ["Se", "16l", 0.1683, 0.6683, 0.3386]]}}, "values": {"volume_Å3_per_atom": 29.88, "density_g_per_cm3": 3.69, "formation_energy_eV_per_atom": -0.605, "band_gap_eV": 1.58, "least_direct_gap_eV": 1.65, "magnetic_order": "none"}, "measured": ["Measured at an unlisted temperature: a = 7.757 Å and c = 18.734 Å (Zhou et al., Dalton Transactions, 2016; COD 7038847). The relaxed volume is 16.6% larger. In the measured cell, the relaxed fractional coordinates put every atom within 0.20 Å of its measured place. One Ge atom's 4 nearest Se in the measured crystal lie at a mean of 2.36 Å, and in the relaxed one the same atoms lie at a mean of 2.41 Å. Either the calculation or the measurement may be at fault, since published coordinates are often much less sure than the cell."], "notes_on_the_results": {"notes": ["Relaxed Na₂ZnGe₂Se₆: space group I4/mcm, 22 atoms in the primitive cell, 29.88 Å³ per atom, 3.69 g/cm³", "Neighbours: Na has 4 Se at 3.16 Å [NaSe₄, all to one side, with angles of 88 and 157°]. Zn has 4 Se at 2.55 Å [ZnSe₄ tetrahedron, angles 94 to 118°]. Ge has 4 Se (2 at 2.38 and 2 at 2.44 Å) [GeSe₄ tetrahedron, angles 96 to 115°]. Se1 has 2 Ge at 2.44 Å (84° apart). Se2 has 1 Ge at 2.38 Å, 1 Zn at 2.55 Å (Ge–Se–Zn 81°) and 2 Na at 3.16 Å. The shortest Zn–Ge distance is 3.22 Å and Ge–Ge 3.26 Å.", "Formation energy: −0.605 eV per atom, from bcc Na (space group Im-3m), hcp Zn (space group P6_3/mmc), Ge (space group Fd-3m) and trigonal Se (space group P3_121).", "Magnetism: no moments survive from a start with parallel spins.", "Band gap (RPBE): 1.58 eV, indirect, from a point near k = (0.21, 0.21, 0) to the zone-boundary point k = (0, 0, 1). The least direct gap is 1.65 eV, at the zone-boundary point k = (0, 0, 1). Here k is in the reciprocal axes of the conventional cell."]}, "run_times": {"this_calculation": ["RPBE single point, 2 runs (22 atoms): 19 s (16 k-points, spin-polarised) and 22 s (75 k-points) on 4 vCPUs (AMD EPYC).", "RPBE relaxation (22 atoms, 16 k-points, 7 steps): 31 s on 4 vCPUs (AMD EPYC).", "RPBE single point with band energies, 2 runs (22 atoms, 16 k-points): 11 s (bands at 28 k-points) and 12 s (bands at 32 k-points) on 16 vCPUs (Intel Xeon).", "Together these used 11 vCPU-minutes."]}}